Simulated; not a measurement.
{"series": "The ions of MCp(C2H4)(CO), in the gas", "what_changes": "the central atom, M", "about": "These values are gathered from the members' own records, and the series may have further members that aren't given here. A pair of members is compared in the methods that have both. The methods disagree on it if two put it in opposite orders, each by more than any stated margin, and it's otherwise too close to tell if one is within that margin. Signs are counted likewise. A percentage is null where the mean size is within the margin. Agreement between methods doesn't show that they're right.", "quantities": [{"quantity": "the vertical ionisation energy, in eV", "methods_and_checks": ["Single points in PySCF, in a triple-zeta basis with diffuse functions (quadruple zeta for CCSD(T)), on ωB97X-D3(BJ) structures, with a shared spin–orbit shift and, unless the value is vertical, zero-point energy. A member may never have been made. The check that follows covers only the members that are marked as within it. On 24 measured vertical ionisation energies of transition metals' compounds (d⁰ and d¹⁰ halides and oxides, metallocenes and two carbonyls), ωB97M-V is off by a mean of 0.22 eV (2.3%), which passes the limit of 5% that was set beforehand, as do its trends."], "members": [{"member": "RhCp(C2H4)(CO)", "ωB97M-V": 7.51, "PBE0-D3(BJ)": 7.46, "r²SCAN-D4": 7.45, "B2GP-PLYP-D3(BJ)": 7.54}, {"member": "IrCp(C2H4)(CO)", "ωB97M-V": 7.59, "PBE0-D3(BJ)": 7.54, "r²SCAN-D4": 7.49, "B2GP-PLYP-D3(BJ)": 7.61}], "agreement": {"margin": 0.05, "all methods": {"on_each_member's_sign": {"agree": 2, "disagree": 0}, "on_each_pair's_order": {"agree": 0, "disagree": 0, "too_close_to_tell": 1}}, "PBE0-D3(BJ) against ωB97M-V": {"on_each_member's_sign": {"agree": 2, "disagree": 0}, "on_each_pair's_order": {"agree": 1, "disagree": 0}, "mean_difference": -0.05, "mean_absolute_difference_as_percent_of_the_mean_size": 0.7, "mean_absolute_difference_in_changes_between_members_as_percent_of_their_mean_size": 0.0}, "r²SCAN-D4 against ωB97M-V": {"on_each_member's_sign": {"agree": 2, "disagree": 0}, "on_each_pair's_order": {"agree": 0, "disagree": 0, "too_close_to_tell": 1}, "mean_difference": -0.08, "mean_absolute_difference_as_percent_of_the_mean_size": 1.1, "mean_absolute_difference_in_changes_between_members_as_percent_of_their_mean_size": 50.0}, "B2GP-PLYP-D3(BJ) against ωB97M-V": {"on_each_member's_sign": {"agree": 2, "disagree": 0}, "on_each_pair's_order": {"agree": 1, "disagree": 0}, "mean_difference": 0.025, "mean_absolute_difference_as_percent_of_the_mean_size": 0.3, "mean_absolute_difference_in_changes_between_members_as_percent_of_their_mean_size": 12.5}}}, {"quantity": "the adiabatic ionisation energy, in eV", "methods_and_checks": ["Single points in PySCF, in a triple-zeta basis with diffuse functions (quadruple zeta for CCSD(T)), on ωB97X-D3(BJ) structures, with a shared spin–orbit shift and, unless the value is vertical, zero-point energy. A member may never have been made. Each ion has the lowest form that any start reached. Other isomers weren't searched for, and may lie lower. The check that follows covers only the members that are marked as within it. On 23 measured adiabatic ionisation energies of transition metals' compounds (small oxides, carbonyls, Cp compounds and three monofluorides), ωB97M-V is off by a mean of 0.22 eV (2.9%), which passes the limit of 5% that was set beforehand, as do its trends."], "members": [{"member": "RhCp(C2H4)(CO)", "ωB97M-V": 7.03, "PBE0-D3(BJ)": 7.09, "r²SCAN-D4": 7.15, "B2GP-PLYP-D3(BJ)": 7.28}, {"member": "IrCp(C2H4)(CO)", "ωB97M-V": 7.16, "PBE0-D3(BJ)": 7.21, "r²SCAN-D4": 7.22, "B2GP-PLYP-D3(BJ)": 7.32}], "agreement": {"margin": 0.05, "all methods": {"on_each_member's_sign": {"agree": 2, "disagree": 0}, "on_each_pair's_order": {"agree": 0, "disagree": 0, "too_close_to_tell": 1}}, "PBE0-D3(BJ) against ωB97M-V": {"on_each_member's_sign": {"agree": 2, "disagree": 0}, "on_each_pair's_order": {"agree": 1, "disagree": 0}, "mean_difference": 0.055, "mean_absolute_difference_as_percent_of_the_mean_size": 0.8, "mean_absolute_difference_in_changes_between_members_as_percent_of_their_mean_size": 7.7}, "r²SCAN-D4 against ωB97M-V": {"on_each_member's_sign": {"agree": 2, "disagree": 0}, "on_each_pair's_order": {"agree": 1, "disagree": 0}, "mean_difference": 0.09, "mean_absolute_difference_as_percent_of_the_mean_size": 1.3, "mean_absolute_difference_in_changes_between_members_as_percent_of_their_mean_size": 46.2}, "B2GP-PLYP-D3(BJ) against ωB97M-V": {"on_each_member's_sign": {"agree": 2, "disagree": 0}, "on_each_pair's_order": {"agree": 0, "disagree": 0, "too_close_to_tell": 1}, "mean_difference": 0.205, "mean_absolute_difference_as_percent_of_the_mean_size": 2.9, "mean_absolute_difference_in_changes_between_members_as_percent_of_their_mean_size": 69.2}}}, {"quantity": "the adiabatic electron affinity, in eV", "methods_and_checks": ["Single points in PySCF, in a triple-zeta basis with diffuse functions (quadruple zeta for CCSD(T)), on ωB97X-D3(BJ) structures, with a shared spin–orbit shift and, unless the value is vertical, zero-point energy. A member may never have been made. Each ion has the lowest form that any start reached. Other isomers weren't searched for, and may lie lower. The check that follows covers only the members that are marked as within it. On 36 measured adiabatic electron affinities of transition metals' compounds (mostly oxides and carbonyls, with only two halides), ωB97M-V is off by a mean of 0.20 eV (9.8%), which passes the limit of 12% that was set beforehand, as do its trends."], "members": [{"member": "RhCp(C2H4)(CO)", "ωB97M-V": 0.14, "PBE0-D3(BJ)": 0.18, "r²SCAN-D4": 0.32, "B2GP-PLYP-D3(BJ)": 0.13}, {"member": "IrCp(C2H4)(CO)", "note": "In ωB97M-V the anion lies above the neutral and a free electron, so it's at best metastable. The methods disagree on the form of IrCp(C2H4)(CO)⁻: another is lower in PBE0-D3(BJ), r²SCAN-D4 and B2GP-PLYP-D3(BJ), by up to 0.19 eV.", "ωB97M-V": -0.41, "PBE0-D3(BJ)": -0.34, "r²SCAN-D4": -0.22, "B2GP-PLYP-D3(BJ)": -0.45}], "agreement": {"margin": 0.05, "all methods": {"on_each_member's_sign": {"agree": 2, "disagree": 0}, "on_each_pair's_order": {"agree": 1, "disagree": 0}}, "PBE0-D3(BJ) against ωB97M-V": {"on_each_member's_sign": {"agree": 2, "disagree": 0}, "on_each_pair's_order": {"agree": 1, "disagree": 0}, "mean_difference": 0.055, "mean_absolute_difference_as_percent_of_the_mean_size": 20.0, "mean_absolute_difference_in_changes_between_members_as_percent_of_their_mean_size": 5.5}, "r²SCAN-D4 against ωB97M-V": {"on_each_member's_sign": {"agree": 2, "disagree": 0}, "on_each_pair's_order": {"agree": 1, "disagree": 0}, "mean_difference": 0.185, "mean_absolute_difference_as_percent_of_the_mean_size": 67.3, "mean_absolute_difference_in_changes_between_members_as_percent_of_their_mean_size": 1.8}, "B2GP-PLYP-D3(BJ) against ωB97M-V": {"on_each_member's_sign": {"agree": 2, "disagree": 0}, "on_each_pair's_order": {"agree": 1, "disagree": 0}, "mean_difference": -0.025, "mean_absolute_difference_as_percent_of_the_mean_size": 9.1, "mean_absolute_difference_in_changes_between_members_as_percent_of_their_mean_size": 5.5}}}, {"quantity": "the peak of the total cross section for ionisation by electrons, in Å²", "methods_and_checks": ["The binary-encounter-Bethe (BEB) model, on PySCF's Hartree–Fock orbitals with its threshold moved to DFT's ionisation energy, or on G₀W₀'s levels from ωB97X-D3(BJ). Both have core potentials beyond Ne. On 1 measured peak cross section of a transition metal's compound, BEB on Hartree–Fock's levels is off by 0.30 Å² (2.0%), but that is too few to judge."], "members": [{"member": "RhCp(C2H4)(CO)", "BEB on Hartree–Fock's levels": 23.4, "BEB on G₀W₀'s levels": 27.8}, {"member": "IrCp(C2H4)(CO)", "BEB on Hartree–Fock's levels": 23.9, "BEB on G₀W₀'s levels": 28.2}], "agreement": {"BEB on G₀W₀'s levels against BEB on Hartree–Fock's levels": {"on_each_member's_sign": {"agree": 2, "disagree": 0}, "on_each_pair's_order": {"agree": 1, "disagree": 0}, "mean_difference": 4.35, "mean_absolute_difference_as_percent_of_the_mean_size": 18.4, "mean_absolute_difference_in_changes_between_members_as_percent_of_their_mean_size": 20.0}}}, {"quantity": "the mean static electronic polarisability, in Å³", "methods_and_checks": ["ωB97M-V without its VV10 term, in PySCF, with all electrons in x2c-TZVPPall and diffuse functions. The polarisability is the electronic part alone, from the dipole in small static fields. The check that follows covers only the members that are marked as within it. On 16 measured polarisabilities (of hydrides, halides, three metallocenes and OsO4), ωB97M-V is off by a mean of 0.31 Å³ (3.6%), which passes the limit of 6% that was set beforehand, as do its trends."], "members": [{"member": "RhCp(C2H4)(CO)", "ωB97M-V": 18.7}, {"member": "IrCp(C2H4)(CO)", "ωB97M-V": 18.7}]}]}